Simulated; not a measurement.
{"formula": "Ba3ZnSb2O9", "space_group": "P-3m1", "property": "spin–orbit splittings at the band edges", "method": {"name": "r²SCAN with spin–orbit coupling", "program": "dft", "known_error": "In our tests on 11 semiconductors with no atom heavier than tellurium, r²SCAN's split-off energies were typically 5% under the measured ones (in Carrier and Wei, arXiv:cond-mat/0403409), while its gaps are usually too narrow, and its spin splittings have had only one test against measurement (Sakano et al., arXiv:1205.3005)."}, "notes": ["The bands, and so the gap, were made self-consistent with spin–orbit coupling, with no atom moved.", "The crystal has an inversion, which with time reversal keeps every level twofold, so no band's spins are split.", "The remaining notes are on the crystal's structure and ground state.", "The gap of an oxide of Zn, Cd, In or tetravalent Sn in r²SCAN is often half the real one."], "structure": {"cell": {"a": 5.778, "c": 7.109}, "sites": [["Ba", "1a", 0, 0, 0], ["Ba", "2d", "1/3", "2/3", 0.3443], ["Zn", "1b", 0, 0, 0.5], ["Sb", "2d", "1/3", "2/3", 0.828], ["O", "3e", 0.5, 0, 0], ["O", "6i", 0.1707, 0.8293, 0.6772]], "relaxed_in": "r²SCAN", "starting_structure": "a calculated one from the Open Quantum Materials Database"}, "values": {"r²SCAN_gap_without_the_coupling_eV": 0.98, "r²SCAN_gap_with_the_coupling_eV": 0.98, "valence_top_at": "A", "conduction_bottom_at": "Γ", "valence_spin_splitting_meV": 0, "valence_spin_splitting_coefficient_α_eV_Å": 0, "conduction_spin_splitting_meV": 0, "conduction_spin_splitting_coefficient_α_eV_Å": 0}, "ground_state": {"method": "r²SCAN", "program": "dft", "energy_above_hull_meV_per_atom": 0, "magnetic_order": "none"}, "notes_on_the_results": {"notes": ["Without the coupling, neither edge is a threefold level that lies clear of the other bands, so no split-off energy is given."]}, "run_times": {"this_property": ["r²SCAN+SOC single point with band energies (15 atoms, 100 k-points, with a search for the band edges over many further k-points): 11 s on 16 vCPUs (AMD EPYC)."]}}